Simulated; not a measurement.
{"formula": "Gd5C6Cl3", "space_group": "C2/m", "property": "electric field gradients and quadrupole couplings", "method": {"name": "r²SCAN", "program": "dft", "known_error": "In our tests on 74 crystals, none a known magnet or with a U, 83 quadrupole couplings lay typically 10% from the measured ones, but small ones can be far off, and in four salts with nearly degenerate d orbitals Fe's Mössbauer splittings were mostly 1.6 to 3 times too large."}, "notes": ["The gradients are for atoms at rest. Vzz is the tensor's principal value of largest size. A coupling is the size of eQVzz/h, for the isotope's tabulated quadrupole moment Q (Stone, IAEA, INDC(NDS)-0833, 2021). A site's number counts its element's sites in the structure's order.", "Spin–orbit coupling is left out, which can move the gradients at and beside Gd. In our tests it moved some heavy elements' by next to nothing, and Bi's in Bi₂Se₃ by over half.", "The remaining notes are on the crystal's structure and ground state.", "r²SCAN can choose the wrong magnetic order in a metal."], "caution": "Some of these results are doubtful; see the notes after them.", "values": {"sites": {"Gd1": {"Vzz_1e21_V_per_m2": -12.2, "asymmetry": 0.5, "isotope": "155Gd", "quadrupole_coupling_size_MHz": 376, "highest_NQR_line_MHz": 196}, "Gd2": {"Vzz_1e21_V_per_m2": -16.0, "asymmetry": 0.37, "isotope": "155Gd", "quadrupole_coupling_size_MHz": 492, "highest_NQR_line_MHz": 252}, "Gd3": {"Vzz_1e21_V_per_m2": -2.05, "asymmetry": 0.81, "isotope": "155Gd", "quadrupole_coupling_size_MHz": 63.0, "highest_NQR_line_MHz": 34.8}, "Gd4": {"Vzz_1e21_V_per_m2": -35.5, "asymmetry": 0.02, "isotope": "155Gd", "quadrupole_coupling_size_MHz": 1089, "highest_NQR_line_MHz": 545}, "Gd5": {"Vzz_1e21_V_per_m2": -10.7, "asymmetry": 0.04, "isotope": "155Gd", "quadrupole_coupling_size_MHz": 329, "highest_NQR_line_MHz": 165}, "C1": {"Vzz_1e21_V_per_m2": -5.55, "asymmetry": 0.07}, "C2": {"Vzz_1e21_V_per_m2": -5.16, "asymmetry": 0.01}, "C3": {"Vzz_1e21_V_per_m2": -4.93, "asymmetry": 0.01}, "C4": {"Vzz_1e21_V_per_m2": -4.87, "asymmetry": 0.08}, "C5": {"Vzz_1e21_V_per_m2": -3.74, "asymmetry": 0.14}, "C6": {"Vzz_1e21_V_per_m2": -4.16, "asymmetry": 0.14}, "Cl1": {"Vzz_1e21_V_per_m2": 1.53, "asymmetry": 0.1, "isotope": "35Cl", "quadrupole_coupling_size_MHz": 3.02, "highest_NQR_line_MHz": 1.52}, "Cl2": {"Vzz_1e21_V_per_m2": 2.07, "asymmetry": 0.68, "Vzz_axis": "towards a neighbouring Gd", "isotope": "35Cl", "quadrupole_coupling_size_MHz": 4.1, "highest_NQR_line_MHz": 2.2}, "Cl3": {"Vzz_1e21_V_per_m2": -6.07, "asymmetry": 0.34, "Vzz_axis": "at 83° to its shortest bond (to Gd)", "isotope": "35Cl", "quadrupole_coupling_size_MHz": 12.0, "highest_NQR_line_MHz": 6.11}}}, "structure": {"cell": {"a": 21.648, "b": 3.737, "c": 15.361, "beta": 123.13}, "sites": [["Gd", "4i", 0.0053, 0, 0.1119], ["Gd", "4i", 0.0065, 0, 0.3973], ["Gd", "4i", 0.3273, 0, 0.1194], ["Gd", "4i", 0.3333, 0, 0.8914], ["Gd", "4i", 0.3368, 0, 0.3607], ["C", "4i", 0.1247, 0, 0.7274], ["C", "4i", 0.1249, 0, 0.9619], ["C", "4i", 0.1975, 0, 0.0182], ["C", "4i", 0.1969, 0, 0.7771], ["C", "4i", 0.4626, 0, 0.4713], ["C", "4i", 0.4629, 0, 0.9703], ["Cl", "4i", 0.1677, 0, 0.5096], ["Cl", "4i", 0.1715, 0, 0.2517], ["Cl", "4i", 0.4753, 0, 0.7311]], "relaxed_in": "r²SCAN", "starting_structure": "a calculated one from the Materials Project"}, "ground_state": {"method": "r²SCAN", "program": "dft", "energy_above_hull_meV_per_atom": 0, "magnetic_order": "ferrimagnetic", "kind_of_order_is_decided_in_this_method": false}, "notes_on_the_results": {"notes": ["By Löwdin's projections, Cl1's p orbital along the axis of Vzz holds 1.80 electrons, and the two across it 1.81 each on average; Cl2's p orbital along the axis of Vzz holds 1.79 electrons, and the two across it 1.82 each on average; Cl3's p orbital along the axis of Vzz holds 1.88 electrons, and the two across it 1.77 each on average. These counts move charge from anions to cations, so they compare only between sites with like neighbours, and to about 0.03 electron. In our tests an imbalance of under 0.2 electron followed the gradient poorly.", "The gradient at Gd1, Gd2, Gd3, Gd4 and Gd5 is less sure than the known error says: in our tests on three metals, Gd's was 0.4 to 1.6 times the measured one.", "At Gd1, Gd2, Gd3, Gd4, Gd5, C1, C2, C3, C4, C5 and C6, a coarser mesh of k-points may change the gradient by up to a quarter, or by 0.04 × 10²¹ V/m² where it is small.", "The gradients are those of the magnetic state, whose order, uneven filling of the orbitals or slight distortion can give a site a gradient or an asymmetry that the structure's symmetry forbids. Where it makes a site's atoms differ, the largest is given. Vzz runs from +1.47 to +1.53 at Cl1 and from −10.7 to −10.3 at Gd5. An NQR line leaves out the hyperfine field of that order, which would split it.", "Where the asymmetry is near 1, Vzz's sign and axis say little.", "The remaining notes are on the crystal's structure and ground state.", "The magnetic order is undecided, since the lowest states are too close to rank with confidence. Its opposed Gd moments are equal, as in an antiferromagnet, and it counts as ferrimagnetic only because no symmetry relates their sites."]}, "run_times": {"this_property": ["r²SCAN single point with electric field gradients, 2 runs (28 atoms, spin-polarised): 4.2 min (135 k-points) and 7.2 min (225 k-points) on 16 vCPUs (AMD EPYC).", "r²SCAN single point (28 atoms, 320 k-points, spin-polarised): 10 min on 16 vCPUs (AMD EPYC).", "Together these used 5.7 vCPU-hours."]}}